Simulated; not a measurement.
{"formula": "RuIrTe4", "space_group": "P2/m", "property": "Mössbauer parameters", "of": {"nucleus": "193Ir"}, "method": {"name": "r²SCAN", "program": "dft", "known_error": "These runs use's own PAW data, which differ from the ground state's."}, "notes": ["Spin–orbit coupling is left out, which can move the gradients at and beside Ir and Te. In our tests it moved some heavy elements' by next to nothing, and Bi's in Bi₂Se₃ by over half."], "structure": {"cell": {"a": 5.428, "b": 4.076, "c": 6.445, "beta": 90.16}, "sites": [["Ru", "1a", 0, 0, 0], ["Ir", "1h", 0.5, 0.5, 0.5], ["Te", "2m", 0.2223, 0, 0.3651], ["Te", "2n", 0.274, 0.5, 0.8682]], "relaxed_in": "r²SCAN", "starting_structure": "a guess, made by putting other elements into another crystal's structure, and relaxing or resizing it with learned potentials"}, "values": {"sites": {"Ir": {"isomer_shift_mm_per_s": -0.92, "quadrupole_splitting_mm_per_s": -1.63, "Vzz_1e21_V_per_m2": -9.94, "asymmetry": 0.62, "Vzz_axis": "along b"}}}, "ground_state": {"method": "r²SCAN", "program": "dft", "energy_above_hull_meV_per_atom": 58, "magnetic_order": "none"}, "notes_on_the_results": {"notes": ["The parameters are for atoms at rest. Velocities are for the γ ray of 73 keV. The splitting has the sign of eQVzz, for the ground level's tabulated quadrupole moment Q of +751 mb (Stone, IAEA, INDC(NDS)-0833, 2021).", "By Löwdin's projections in the DFT code, Ir's d orbitals hold 8.17 electrons, and dxy + dx²−y² − (dxz + dyz)/2 − dz² is −0.04, with z along the axis of Vzz. These counts move charge from anions to cations, so they compare only between sites with like neighbours, and to about 0.03 electron. A positive imbalance makes Vzz more positive, but uneven p orbitals, which aren't counted, often outweigh it.", "The isomer shift is against Ir metal, from the density at the nucleus by a straight line that is fitted to the measured shifts of 7 sites. So few sites make the known error itself unsure, and five of them are complex ions, which we calculated in salts of our own choice."]}, "run_times": {"this_property": ["r²SCAN single point with electric field gradients (6 atoms, 2,772 k-points): 46 s on 16 vCPUs (Intel Xeon).", "r²SCAN single point with electric field gradients on a coarser k-mesh as a check (6 atoms, 1,232 k-points): 59 s on 4 vCPUs (Intel Xeon).", "r²SCAN single point (6 atoms, 576 k-points): 31 s on 4 vCPUs (AMD EPYC).", "Together these used 18 vCPU-minutes."]}}